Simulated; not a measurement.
{"material": "amorphous Al₀.₇Y₀.₃O₁.₅ on 4H-SiC", "family": "amorphous insulators on GaN and silicon carbide", "design": {"channel": "4H-SiC", "host": "Al", "guest": "Y", "share": 0.3, "nitrogen": 0}, "what": "one cell of amorphous Al₀.₇Y₀.₃O₁.₅", "formula": "Al32Y14O69", "method": "Quenched from the melt with the learned potential PET-MAD, which also gave the vibrations, and relaxed with its cell in r²SCAN (our DFT code). The gap with vibrations is from one snapshot, so its difference from the gap at rest is noisy. A gap is at Γ. It passes over one filled level for every 20 anions, and up to as many empty ones that are spread over fewer than ten atoms. Our DFT code is version 0.2.0, and VASP is version 6.6.1, in our patched build r10. PET-MAD gives forces in two ways, as the gradient of its energy and by a quicker direct prediction, which needn't agree with it. This cell was quenched with the gradient, and the glasses in the method's own check against measurements with the direct forces. The optical permittivity is from r²SCAN in VASP.", "check_against_measurements": {"summary": "Barriers for holes were compared with 18 photoemission values from three groups, mostly of simple oxides on GaN. A change of insulator within one group's values was 0.63 eV off, against 1.03 eV for predicting no change, but among the metal oxides alone it was hardly better than predicting no change. Barriers for electrons failed the same check (1.6 eV off, no better than no change), and oxynitrides, the interface's own dipole and the other properties are unchecked.", "properties": {"barrier for holes": {"bar": "missed, with an error in a change of 0.63 eV, where 0.5 was allowed and predicting no change gives 1.03", "least_change_taken_as_resolved": "0.65 eV"}}, "failed": {"barrier for electrons": "an error in a change of 1.63 eV, against a bar of 0.50 and 1.60 for predicting no change"}}, "known_limit": "Against 12 measured cases on GaN and SiC, ten of this method's conduction edges were within about 0.8 eV, as often high as low. MgO's was about 3 eV too low, and that of an oxide of Al and Ti 1.5 eV too high. So a change in the barrier for electrons between insulators was no better than predicting none.", "caveats": ["By our own rule, a cell is partly crystallised if its cations' strongest Bragg peak is over half a perfect crystal's. Glassy ones have 0.15 to 0.4 of it, and some lie between.", "The hybrid's gaps of these glasses can miss those of real films by about 2 eV either way. Silica's is 9.9 eV against a measured 8.9 (Afanas'ev and Stesmans, 2000), and MgO's barriers on GaN are 2.3 eV for holes and 0.1 for electrons, against a measured 1.2 and 2.8 (Supardan and colleagues, 2019)."], "quench_ps": 13.8, "partly_crystallised": false, "density_g_cm3": 3.549, "optical_permittivity_zz": 2.945, "gap_ev": {"r2scan": 4.309, "hse06": 5.331, "dielectric_dependent_pbe0": 6.909, "dielectric_dependent_pbe0_with_vibrations": 6.603}, "cations": {"Al": {"anions_around": 4.188, "median_bond_angstrom": 1.779}, "Y": {"anions_around": 6.571, "median_bond_angstrom": 2.322}}, "largest_force_left_ev_angstrom": 0.036, "structure_from_learned_potential": {"lattice_angstrom": [[11.437, 0.0, 0.0], [0.0, 11.437, 0.0], [0.0, 0.0, 11.437]], "sites_fractional": [["Al", 0.7478, 0.3161, 0.8481], ["O", 0.3628, 0.8633, 0.5238], ["O", 0.5785, 0.9701, 0.2342], ["O", 0.2739, 0.6643, 0.9122], ["O", 0.4501, 0.0348, 0.6587], ["O", 0.886, 0.9705, 0.7648], ["Al", 0.4612, 0.3476, 0.8642], ["Al", 0.5666, 0.8243, 0.3039], ["O", 0.0821, 0.3545, 0.6114], ["Y", 0.1316, 0.5411, 0.5634], ["O", 0.1204, 0.4584, 0.9736], ["O", 0.0753, 0.4855, 0.3563], ["Y", 0.2979, 0.8655, 0.9336], ["Y", 0.1823, 0.8267, 0.6203], ["Y", 0.0871, 0.6826, 0.2948], ["O", 0.7313, 0.5831, 0.7241], ["O", 0.5828, 0.1497, 0.0735], ["Y", 0.247, 0.1691, 0.1513], ["O", 0.7698, 0.3238, 0.9984], ["O", 0.0552, 0.7187, 0.5263], ["Al", 0.4556, 0.8806, 0.6456], ["Al", 0.8879, 0.5407, 0.7697], ["O", 0.3598, 0.0891, 0.2869], ["O", 0.3795, 0.8138, 0.7602], ["Al", 0.5949, 0.5108, 0.7143], ["Al", 0.8146, 0.5681, 0.0626], ["O", 0.6965, 0.8272, 0.821], ["O", 0.935, 0.9488, 0.1661], ["O", 0.3835, 0.0162, 0.0618], ["O", 0.4625, 0.369, 0.0135], ["O", 0.6031, 0.868, 0.6101], ["O", 0.897, 0.6751, 0.3628], ["O", 0.2632, 0.2121, 0.6706], ["O", 0.0378, 0.164, 0.841], ["Al", 0.7206, 0.8856, 0.5109], ["Al", 0.5473, 0.6542, 0.0963], ["O", 0.1158, 0.8312, 0.8025], ["O", 0.7521, 0.0341, 0.5408], ["O", 0.8327, 0.7113, 0.1417], ["Al", 0.2077, 0.2887, 0.5502], ["Al", 0.5685, 0.5597, 0.4258], ["O", 0.5056, 0.7693, 0.0025], ["Y", 0.6723, 0.0143, 0.7374], ["O", 0.7673, 0.1679, 0.8041], ["O", 0.1612, 0.9741, 0.4942], ["O", 0.5083, 0.7012, 0.4168], ["Al", 0.0965, 0.0753, 0.4047], ["Al", 0.914, 0.1213, 0.7667], ["O", 0.257, 0.3506, 0.1874], ["O", 0.154, 0.8126, 0.1798], ["Al", 0.3674, 0.7627, 0.4072], ["Al", 0.8567, 0.8487, 0.077], ["Al", 0.8156, 0.2746, 0.1349], ["Y", 0.3503, 0.0792, 0.4765], ["O", 0.05, 0.528, 0.7589], ["Al", 0.6141, 0.8584, 0.9453], ["O", 0.4094, 0.8484, 0.2848], ["O", 0.4509, 0.2298, 0.5095], ["Al", 0.4858, 0.0985, 0.9711], ["Al", 0.7609, 0.7331, 0.722], ["Al", 0.8501, 0.1483, 0.5015], ["O", 0.1878, 0.1951, 0.433], ["Al", 0.448, 0.3765, 0.4975], ["O", 0.2167, 0.2242, 0.9705], ["O", 0.4511, 0.1918, 0.8505], ["O", 0.9111, 0.7141, 0.7599], ["O", 0.8979, 0.4916, 0.1669], ["O", 0.7089, 0.835, 0.3692], ["O", 0.8028, 0.7715, 0.5752], ["O", 0.3257, 0.4137, 0.8293], ["O", 0.4882, 0.5918, 0.7787], ["O", 0.7905, 0.1231, 0.1823], ["O", 0.8564, 0.3833, 0.751], ["O", 0.9418, 0.0954, 0.3884], ["O", 0.2545, 0.6644, 0.397], ["O", 0.7346, 0.346, 0.2431], ["Al", 0.3532, 0.6555, 0.7739], ["O", 0.9559, 0.8177, 0.968], ["Y", 0.3095, 0.4947, 0.0188], ["Y", 0.5744, 0.401, 0.1584], ["Y", 0.0697, 0.4153, 0.1535], ["O", 0.2926, 0.4141, 0.5041], ["O", 0.5512, 0.481, 0.5641], ["Y", 0.2959, 0.4948, 0.3056], ["Y", 0.0705, 0.6409, 0.9109], ["O", 0.6215, 0.7245, 0.2079], ["O", 0.66, 0.5506, 0.0641], ["O", 0.1833, 0.5741, 0.1653], ["O", 0.8839, 0.5628, 0.9276], ["O", 0.6054, 0.3765, 0.7986], ["O", 0.484, 0.4441, 0.3577], ["O", 0.439, 0.5605, 0.1538], ["O", 0.9312, 0.1807, 0.628], ["Al", 0.1574, 0.0989, 0.9079], ["Al", 0.9631, 0.8506, 0.8194], ["O", 0.9685, 0.2435, 0.1703], ["O", 0.2562, 0.6477, 0.6561], ["Y", 0.8588, 0.4531, 0.3576], ["O", 0.9134, 0.5221, 0.5615], ["Al", 0.9225, 0.3473, 0.6096], ["O", 0.5483, 0.9852, 0.8881], ["Al", 0.3593, 0.1227, 0.7463], ["Al", 0.9372, 0.098, 0.2289], ["Al", 0.088, 0.9378, 0.1443], ["Al", 0.9095, 0.6743, 0.5176], ["O", 0.1482, 0.9956, 0.0187], ["O", 0.2693, 0.0281, 0.8267], ["O", 0.8388, 0.304, 0.4821], ["O", 0.7046, 0.5705, 0.3624], ["Al", 0.7607, 0.7014, 0.2875], ["Y", 0.145, 0.3483, 0.8195], ["O", 0.1042, 0.0614, 0.2452], ["Al", 0.672, 0.0433, 0.136], ["Al", 0.4274, 0.9822, 0.2077], ["O", 0.7203, 0.9199, 0.0464]]}, "structure_after_r2scan": {"lattice_angstrom": [[11.479, -0.157, 0.126], [-0.157, 11.623, 0.163], [0.126, 0.163, 11.271]], "sites_fractional": [["Al", 0.7425, 0.3104, 0.8548], ["O", 0.3636, 0.8673, 0.5182], ["O", 0.5743, 0.9588, 0.2268], ["O", 0.2693, 0.6675, 0.9083], ["O", 0.4257, 0.0443, 0.6455], ["O", 0.897, 0.9742, 0.773], ["Al", 0.4579, 0.3294, 0.8865], ["Al", 0.565, 0.8184, 0.3024], ["O", 0.0802, 0.3573, 0.6101], ["Y", 0.1308, 0.5465, 0.5619], ["O", 0.1242, 0.4591, 0.9778], ["O", 0.0679, 0.4889, 0.3612], ["Y", 0.2688, 0.869, 0.9261], ["Y", 0.1825, 0.831, 0.6127], ["Y", 0.0873, 0.6837, 0.2915], ["O", 0.7271, 0.5762, 0.7294], ["O", 0.5829, 0.1281, 0.0591], ["Y", 0.3091, 0.2051, 0.1328], ["O", 0.7557, 0.3206, 0.0073], ["O", 0.0566, 0.723, 0.5221], ["Al", 0.451, 0.8969, 0.643], ["Al", 0.8882, 0.534, 0.7586], ["O", 0.3659, 0.08, 0.2706], ["O", 0.3735, 0.8243, 0.7583], ["Al", 0.5861, 0.5088, 0.7259], ["Al", 0.8199, 0.5718, 0.0637], ["O", 0.7096, 0.8209, 0.8183], ["O", 0.9362, 0.9523, 0.1641], ["O", 0.384, 0.9942, 0.0455], ["O", 0.449, 0.3332, 0.0433], ["O", 0.5978, 0.8859, 0.6065], ["O", 0.8973, 0.6803, 0.3655], ["O", 0.2611, 0.2356, 0.683], ["O", 0.0356, 0.1776, 0.8501], ["Al", 0.7183, 0.8868, 0.5067], ["Al", 0.5557, 0.6501, 0.0972], ["O", 0.1144, 0.8267, 0.7973], ["O", 0.7625, 0.0309, 0.5369], ["O", 0.8301, 0.7123, 0.1439], ["Al", 0.2064, 0.2933, 0.5505], ["Al", 0.5685, 0.563, 0.4358], ["O", 0.5191, 0.7588, 0.0002], ["Y", 0.6998, 0.0035, 0.7346], ["O", 0.7693, 0.1649, 0.8126], ["O", 0.1624, 0.978, 0.4837], ["O", 0.5058, 0.6995, 0.4264], ["Al", 0.1006, 0.0823, 0.3949], ["Al", 0.9175, 0.1251, 0.7772], ["O", 0.254, 0.3606, 0.1979], ["O", 0.1555, 0.8239, 0.1837], ["Al", 0.3668, 0.7591, 0.4132], ["Al", 0.8611, 0.8492, 0.0772], ["Al", 0.8068, 0.2707, 0.1427], ["Y", 0.3485, 0.0809, 0.4625], ["O", 0.0518, 0.5231, 0.7583], ["Al", 0.6218, 0.8525, 0.9403], ["O", 0.408, 0.8345, 0.2801], ["O", 0.4406, 0.2359, 0.495], ["Al", 0.4923, 0.0738, 0.9555], ["Al", 0.7633, 0.7223, 0.7239], ["Al", 0.8573, 0.1497, 0.5002], ["O", 0.1897, 0.1982, 0.4368], ["Al", 0.4434, 0.3802, 0.4995], ["O", 0.2161, 0.2224, 0.9738], ["O", 0.4456, 0.1807, 0.8524], ["O", 0.9146, 0.712, 0.7497], ["O", 0.9039, 0.4999, 0.1697], ["O", 0.7079, 0.8347, 0.3655], ["O", 0.7954, 0.7725, 0.5746], ["O", 0.3365, 0.4097, 0.848], ["O", 0.4851, 0.6014, 0.7778], ["O", 0.7861, 0.1184, 0.1857], ["O", 0.8526, 0.3777, 0.7529], ["O", 0.947, 0.101, 0.3854], ["O", 0.2515, 0.6631, 0.3987], ["O", 0.7329, 0.3461, 0.2521], ["Al", 0.3545, 0.6691, 0.7697], ["O", 0.9524, 0.8045, 0.9656], ["Y", 0.3088, 0.5084, 0.0167], ["Y", 0.5794, 0.4043, 0.1667], ["Y", 0.0705, 0.4127, 0.1623], ["O", 0.291, 0.4201, 0.5035], ["O", 0.545, 0.4777, 0.5738], ["Y", 0.3018, 0.5049, 0.3045], ["Y", 0.0668, 0.6341, 0.9056], ["O", 0.6197, 0.7128, 0.2166], ["O", 0.6658, 0.5489, 0.0665], ["O", 0.1867, 0.5793, 0.1643], ["O", 0.8828, 0.5583, 0.9228], ["O", 0.5984, 0.3749, 0.816], ["O", 0.487, 0.4532, 0.3604], ["O", 0.443, 0.5541, 0.1481], ["O", 0.9327, 0.1778, 0.6318], ["Al", 0.1506, 0.103, 0.912], ["Al", 0.963, 0.8457, 0.8172], ["O", 0.9575, 0.2501, 0.1706], ["O", 0.2579, 0.6542, 0.6526], ["Y", 0.8591, 0.4585, 0.3636], ["O", 0.9103, 0.5326, 0.5757], ["Al", 0.9247, 0.3378, 0.6157], ["O", 0.5594, 0.9731, 0.869], ["Al", 0.3488, 0.1299, 0.7417], ["Al", 0.9384, 0.1016, 0.2238], ["Al", 0.092, 0.9488, 0.1491], ["Al", 0.9094, 0.6815, 0.522], ["O", 0.1298, 0.9844, 0.0042], ["O", 0.2529, 0.0349, 0.8191], ["O", 0.8451, 0.304, 0.4855], ["O", 0.7069, 0.5717, 0.3745], ["Al", 0.7606, 0.7019, 0.2926], ["Y", 0.1509, 0.351, 0.8233], ["O", 0.1065, 0.0748, 0.2349], ["Al", 0.6739, 0.0345, 0.1309], ["Al", 0.4224, 0.9659, 0.1964], ["O", 0.7265, 0.9172, 0.0412]]}, "run_times": ["r²SCAN and HSE06 on the channel's crystal in our DFT code (8 atoms): 8 s on 16 vCPUs (Intel Xeon).", "melt and quench of the insulator on the channel with PET-MAD, 10 runs (290 atoms): 808 to 1,648 s each on 16 vCPUs (AMD EPYC, Intel Xeon).", "r²SCAN relaxation of the stack in our DFT code, 10 runs (386 atoms): 159 to 420 s each on 16 vCPUs (AMD EPYC, Intel Xeon).", "melt, quench and vibrations of the glass with PET-MAD, on its energy's gradient, 6 runs (115 atoms): 2,266 to 3,329 s each on 4 vCPUs (AMD EPYC, Intel Xeon).", "r²SCAN relaxation of the glass in our DFT code, 6 runs (115 atoms): 130 to 375 s each on 16 vCPUs (Intel Xeon).", "levels of the glass in our DFT code, once with HSE06 and twice with dielectric-dependent PBE0, 6 runs (115 atoms): 246 to 623 s each on 16 vCPUs (Intel Xeon)."]}